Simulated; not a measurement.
{"formula": "Li2FeTiO4", "space_group": "Cc", "property": "magnetic ground state among collinear orders", "method": {"name": "r²SCAN+U (U = 2.5 eV on Fe and 1.4 eV on Ti)", "program": "dft", "known_error": "On oxides and halides with a U in our tests, it told rightly whether a magnet has a net moment or is an antiferromagnet in 158 of 184, missed measured ordered moments by 0.3 μB on average, and gave an order to 10 of 11 that really have none. Its competing phases and elements may have used any of our builds. Put on one zero, their energies agreed within 0.13 meV per atom in nine of ten, but about one magnetic run in fifty ended in another state."}, "notes": ["The moments are spins alone, and a site's is that within a sphere whose radius is about 0.4 of its atom's shortest bond.", "In our tests on oxides, the gap in r²SCAN with a U missed measured ones by 0.5 eV on average, and was about as often too wide as too narrow."], "caution": "Some of these results are doubtful; see the notes after them.", "values": {"magnetic_order": "antiferromagnetic", "kind_of_order_is_decided_in_this_method": true, "net_moment_μB_per_formula_unit": 0.0, "site_moments_μB": {"Fe": [3.41, -3.41]}, "list_of_orders": [{"order": "the ground state's order (spins opposed in all of the Fe–Fe pairs at 4.08 Å and all at 4.44 Å)", "energy_meV_per_magnetic_atom": -72}, {"order": "spins opposed in all of the Fe–Fe pairs at 4.08 Å and half at 4.44 Å", "energy_meV_per_magnetic_atom": -61}, {"order": "spins opposed in all of the Fe–Fe pairs at 4.08 Å and none at 4.44 Å", "energy_meV_per_magnetic_atom": -51}, {"order": "spins opposed in half of the Fe–Fe pairs at 4.08 Å and all at 4.44 Å", "energy_meV_per_magnetic_atom": -49}, {"order": "parallel spins", "energy_meV_per_magnetic_atom": 0}]}, "structure": {"cell": {"a": 5.768, "b": 5.759, "c": 8.819, "beta": 90.1}, "sites": [["Li", "4a", 0, 0.0025, 0], ["Li", "4a", 0.2445, 0.2535, 0.2857], ["Fe", "4a", 0.0022, 0.4966, 0.5078], ["Ti", "4a", 0.2283, 0.236, 0.7433], ["O", "4a", 0.0004, 0.4984, 0.751], ["O", "4a", 0.0062, 0.0069, 0.7452], ["O", "4a", 0.2559, 0.2503, 0.5226], ["O", "4a", 0.2553, 0.2526, 0.9631]], "relaxed_in": "r²SCAN+U (U = 2.5 eV on Fe and 1.4 eV on Ti)", "starting_structure": "a calculated one from the Materials Project"}, "ground_state": {"method": "r²SCAN+U", "program": "dft", "energy_above_hull_meV_per_atom": 47}, "notes_on_the_results": {"notes": ["By their coarse meshes of k-points, the list's energies can be several meV off.", "Another structure of this formula, one from the Materials Project in space group Cm, lies 8 meV per atom below the crystal.", "The lowest calculated mixture of competing phases rests on the fitted energy of Fe, with which that metal's compounds are usually off by 0.1 eV for each of its atoms, and seldom by over 0.3. Alloys and other metal-rich compounds of Fe are left out in r²SCAN+U, and one of them might lower the mixture.", "Spins are opposed in all of the Fe–Fe pairs at 4.08 Å and in all at 4.41 Å. The spins form alternating (1 0 −1) layers, 2.4 Å apart. The pairs that O bridges at over 140° are Fe–O–Fe at 4.08 Å (158 to 172°) and 4.41 Å (179°), all opposed.", "This is the lowest state found from 13 collinear starts. The list's distances and energies, per Fe, are from rougher runs with fewer k-points, on the structure relaxed from parallel spins. With the two compared states relaxed and with the full k-points, this state lies 76 meV per Fe below parallel spins. The list leaves out further states, from −46 up.", "The electrons with a U may settle in several states, and this is the lowest that a search found in this cell."]}}